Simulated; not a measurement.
{"property": "formation energy and charge levels of a defect in a 2D semiconductor or insulator", "host": "monolayer GeS (puckered)", "formula": "GeS", "defect": "Si on a site of Ge beside a vacancy on a site of S", "symbol": "Si_Ge–v_S", "series": ["Atoms on a site of Ge, beside a vacancy on a site of S, in monolayer GeS, with what is put in changing", "Monolayers with Si on the site of a cation beside a vacancy on the site of an anion, with the host changing"], "method": "Plane-wave PAW DFT in our DFT code, on a free-standing monolayer that repeats only in its plane, with no symmetry and no vibrations. r²SCAN+rVV10 made 83 rough relaxations in a cell of 48 sites at one k-point, from different sites, remade bonds, random moves and net spins, and from the lowest neutral shapes among 120 relaxations in a learned potential. The search had no starts from the learned potential PET-MAD. In 3,051 other cases its starts gave a neutral form over 0.1 eV (4% of a typical gap) below the other first starts' in 1.0%, and such a form of another defect in 2.4%. That test covered only neutral states. r²SCAN+rVV10 relaxed the lowest few at each charge in the main cell of 100 sites at Γ, and HSE06, which has no dispersion here, relaxed the lowest few of those, and each charge's shape at the next. r²SCAN+rVV10 also tried HSE06's lowest. rev-vdW-DF2 relaxed only r²SCAN+rVV10's lowest, or failing that HSE06's. Each of these three functionals has its own lattice, which is held. Forces were brought under 0.025 eV/Å. The charges from −2 to +2 were tried. The screened hybrid is a single point on HSE06's structure. It is r²SCAN with a share of exact exchange that follows the sheet's calculated screening, from 12% at short range to 100% at long range. Spin–orbit coupling is only in the values that name it, which are single points with any moment along the normal. Each listed charge's lowest state in the main cell was tested by our DFT code's search for lower electronic states. A charged cell is corrected to a lone defect by our own form of the dielectric-slab correction (after Komsa and others, Phys. Rev. X 4, 031044), with r²SCAN+rVV10's static polarisabilities and the far atoms' potentials.", "lab_check_and_known_error": "This kind missed its lab check for levels, sites and ionisation energies, and passed it for the type of doping. The levels were measured by tunnelling in Mo and W dichalcogenides on substrates, while these sheets are free, and are themselves uncertain by 0.1 to 0.35 eV. With spin–orbit shifts added, HSE06's one-electron levels missed 21 measured depths by 0.30 eV on average (14% of the gap, against a mark of 10%), mostly by being shallower, and ordered 87% of clearly different pairs rightly. Its charge transition levels missed 12 by 0.29 eV (15%), the screened hybrid's by 0.27 (14%), and both ordered only 55% rightly. HSE06 had the measured type of doping in 24 of 26 cases, and the site, shape or spin in 10 of 14, some of them measured on thicker crystals, and two hosts' ionisation energies missed by 3% on average. Before doubtful measurements were set aside those were 25 of 29, 10 of 15 and, for three hosts, 6%. No formation energy was checked against a measurement. In r²SCAN+rVV10, and mostly in Mo and W dichalcogenides, a cell about twice as large moved formation energies and levels by 0.02 eV on average (under 1% of the mean energy or gap), though a shallow carrier's can move by 0.2. In that functional VASP repeated 49 formation energies to 0.02 eV on average (0.7% of their mean size), and 99 levels to under 0.01 eV (0.3% of the gap). In 59 cases from across this kind, a search with three times the starts found an HSE06 state that was over 0.1 eV lower (4% of a typical gap) at 10 of 195 charges, by up to 0.85 eV, though at none in a Mo or W dichalcogenide.", "definitions": "A defect counts as named while its guests stay near their sites and no other atom leaves its own by most of a bond. Other defects of the same atoms, such as swaps, weren't searched in full. Charge transition levels are thermodynamic, between the lowest shapes and spins found at each charge, and include the weakly screened energy of charging a sheet in vacuum. Of the band gaps, only the screened hybrid's and G₀W₀'s have that energy too, so a level just beyond another method's edge (a negative depth) can be inside a free sheet's gap. The screened hybrid's depths can be a few tenths of an eV too large, as its gap is mostly wider than G₀W₀'s and lacks spin–orbit coupling. A substrate or a dielectric would narrow the gap, and make donors and acceptors shallower. A carrier spreads over the cell if its mean weight on the outer half of the atoms is over 60% of that on all. A charge that is only such a carrier isn't counted, and a method that doesn't hold a charge has no value for its levels. A defect that is positive at mid-gap acts as a donor, and one that is negative as an acceptor, while a neutral one may still be a deep trap. There two charges are given where a level lies within 0.1 eV, and a neutral defect's spread carrier counts as given up. The screening length is 2π times the in-plane polarisability. One-electron levels are Kohn–Sham eigenvalues above that method's valence band, aligned by the far atoms with no charge correction. They're among the ten bands on either side of the last filled one, less those that spread over the cell. Without spin or spin–orbit coupling each holds two electrons. HSE06's solid reservoirs have r²SCAN+rVV10's cells, which are scaled to its own minimum unless they hold layers, chains or molecules. In a limit that is rich in one of the host's elements, the monolayer sets the other's, and no further compound is considered. A method in which the monolayer is unstable against its elements has no such limits. Heights count from the bent sheet, and nearest atoms are in Å from the defect's middle, with z along the normal. Moments are Hirshfeld's. A small v is a vacancy.", "notes": ["Si_Ge–v_S(+2) fits the model of its charge poorly, so its correction is less sure.", "Si_Ge–v_S(-1) bends or strains the whole cell, so its energy depends on the cell's size.", "Si_Ge–v_S(-1) ended with another shape in rev-vdW-DF2 than it started with.", "Si_Ge–v_S(-2) bends or strains the whole cell, so its energy depends on the cell's size.", "Si_Ge–v_S(-2) fits the model of its charge poorly, so its correction is less sure.", "In HSE06 the charge -2 is stable over less than 0.15 eV, which is within the method's error."], "host_values": {"lattice_constants_Å": {"HSE06": [3.543, 4.653], "r²SCAN+rVV10": [3.533, 4.606], "rev-vdW-DF2": [3.67, 4.376]}, "bonds_in_HSE06_Å": {"Ge–S": [2.4, 2.41]}, "band_gap_eV": {"HSE06": 2.46, "screened hybrid": 3.46, "r²SCAN+rVV10": 1.98, "rev-vdW-DF2": 1.65, "r²SCAN+rVV10 with spin–orbit coupling": 1.96, "G₀W₀ from r²SCAN, on HSE06's structure": 3.44}, "valence_band_from_the_vacuum_eV": {"HSE06": -5.59, "screened hybrid": -6.14, "r²SCAN+rVV10": -5.34, "rev-vdW-DF2": -5.16, "r²SCAN+rVV10 with spin–orbit coupling": -5.34}, "static_screening_length_in_r²SCAN+rVV10_Å": 34.8, "carriers_trapped_by_the_perfect_sheet": {"about": "In the same cells and methods, the sheet with no defect was searched for a pair of holes or of electrons that traps itself, from joined atoms and broken bonds, and in HSE06 for a single carrier, from a few distortions. A positive depth means that they are lower trapped than in the band, and a negative one that the state is metastable. No barrier to trapping was calculated, and none of this was checked against a measurement.", "states": [{"carriers": "an electron", "structure_in_HSE06": "No bond is made or broken. The sheet bends by 0.1 Å across the cell. The largest moment is 0.28 μB, on Ge.", "transition": "(0/-1)", "below_the_conduction_band_eV": {"HSE06": -0.33, "screened hybrid": 0.19}}, {"carriers": "two electrons", "structure_in_HSE06": "One S lies 0.87 Å outwards and 0.64 Å sideways from a site of S, with 2 Ge at 2.31 Å. From it, that site's other neighbours are 1 Ge at 3.06 Å. Of the host's atoms, these have drawn apart: Ge–S from 2.41 to 3.12 Å and Ge–S from 2.41 to 3.13 Å. The sheet bends by 0.4 Å across the cell.", "transition": "(0/-2)", "below_the_conduction_band_eV": {"HSE06": -0.29, "screened hybrid": 0.2, "r²SCAN+rVV10": -0.5}}, {"carriers": "a hole", "structure_in_HSE06": "No bond is made or broken. The sheet bends by 0.2 Å across the cell. The largest moment is 0.40 μB, on Ge.", "transition": "(+1/0)", "above_the_valence_band_eV": {"HSE06": -0.45, "screened hybrid": 0.01}}, {"carriers": "two holes", "structure_in_HSE06": "One S lies 0.40 Å outwards and 1.13 Å sideways from a site of S, with 3 Ge at 2.27, 2.50 and 2.58 Å. From it, that site's other neighbours are 1 Ge at 4.03 Å. The sheet bends by 0.5 Å across the cell.", "transition": "(+2/0)", "above_the_valence_band_eV": {"HSE06": -0.61, "screened hybrid": -0.24, "r²SCAN+rVV10": -0.97}}]}, "formation_energy_eV_per_formula_unit": {"HSE06": -0.44, "r²SCAN+rVV10": -0.32, "rev-vdW-DF2": -0.46}}, "formation_energy_when_neutral_eV": {"from diamond-structure Si, diamond-structure Ge and α-S": {"HSE06": 2.09, "r²SCAN+rVV10": 2.15, "rev-vdW-DF2": 2.09}, "on the two limits": "They are lower bounds, since a guest's own compounds with the host's elements may form first, which can raise them by several eV.", "Ge-rich, with Si from diamond-structure Si": {"HSE06": 1.64, "r²SCAN+rVV10": 1.82, "rev-vdW-DF2": 1.63}, "S-rich, with Si from diamond-structure Si": {"HSE06": 1.64, "r²SCAN+rVV10": 1.82, "rev-vdW-DF2": 1.63}}, "energy_to_part_it_into_its_two_neutral_defects_eV": {"HSE06": 0.14, "r²SCAN+rVV10": 0.19, "rev-vdW-DF2": 0.49}, "agreement_of_the_methods": "HSE06, r²SCAN+rVV10 and rev-vdW-DF2 agree on the sign of the formation energy from the elements, and span 0.06 eV, or 3% of the largest. HSE06, screened hybrid, r²SCAN+rVV10 and rev-vdW-DF2 agree on its charge at mid-gap. From the vacuum, the 4 functionals' (+2/+1) levels span 0.45 eV, or 18% of HSE06's gap. From the vacuum, the 4 functionals' (+1/0) levels span 0.07 eV, or 3% of HSE06's gap. From the vacuum, the 4 functionals' (0/-1) levels span 0.14 eV, or 6% of HSE06's gap. From the vacuum, the 4 functionals' (-1/-2) levels span 0.07 eV, or 3% of HSE06's gap. From the vacuum, the 4 functionals' (0/-2) levels span 0.08 eV, or 3% of HSE06's gap.", "states": [{"charge": 2, "method": "HSE06", "net_spin_μB": 0, "structure": "One Si lies 1.29 Å inwards and 0.93 Å sideways from a site of Ge, with 2 S at 2.13 Å and 2 Ge at 2.66 and 2.69 Å. A site of S is empty, and around it Ge–Ge is 3.99 Å, against 3.91 Å in the perfect sheet. The two sites are 2.40 Å apart. The sheet bends by 0.4 Å across the cell.", "Bader_charges_e": ["Si +1.41"], "charge_correction_eV": 2.6, "nearest_atoms": ["Si 0.14 0.10 -0.39", "S 1.94 -0.57 0.54", "S 0.67 1.71 -1.69", "Ge -2.25 0.92 0.52", "Ge -0.78 -1.86 -1.93", "S -4.08 -0.52 0.75", "Ge 2.55 -1.70 -1.67", "Ge 4.18 1.03 0.96", "Ge -2.62 -3.86 1.20", "S -2.61 -2.99 -1.17", "S 2.49 3.74 0.73", "S -2.72 1.72 -1.59", "Ge 0.82 -3.92 1.09", "S -1.00 3.81 0.60", "S 0.85 -3.39 -1.33"]}, {"charge": 1, "method": "HSE06", "net_spin_μB": 1, "structure": "One Si lies 1.21 Å inwards and 1.05 Å sideways from a site of Ge, with 2 S at 2.19 Å and 2 Ge at 2.60 and 2.75 Å. A site of S is empty, and around it Ge–Ge is 4.19 Å, against 3.91 Å in the perfect sheet. The two sites are 2.42 Å apart. The sheet bends by 0.3 Å across the cell.", "largest_moments_μB": ["Ge 0.30", "Si 0.21", "Ge 0.16"], "Bader_charges_e": ["Si +1.17"], "charge_correction_eV": 0.65, "nearest_atoms": ["Si 0.08 0.05 -0.21", "S 1.99 -0.65 0.61", "S 0.69 1.62 -1.61", "Ge -2.25 0.98 0.90", "Ge -0.73 -1.80 -1.84", "S -4.15 -0.62 0.87", "Ge 4.12 0.93 1.04", "Ge 2.58 -1.67 -1.58", "S -2.68 1.64 -1.32", "S -2.56 -3.00 -1.07", "Ge -2.58 -3.84 1.24", "S 2.54 3.74 0.80", "Ge 0.84 -3.89 1.05", "S -0.94 3.81 0.69", "S 0.90 -3.39 -1.34"]}, {"charge": 0, "method": "HSE06", "net_spin_μB": 0, "structure": "One Si lies 0.94 Å inwards and 1.18 Å sideways from a site of S, with 2 S at 2.25 Å and 2 Ge at 2.56 and 2.68 Å. A site of Ge is empty, and around it S–S is 3.43 Å, against 3.54 Å in the perfect sheet. The two sites are 2.41 Å apart. The sheet bends by 0.4 Å across the cell.", "Bader_charges_e": ["Si +0.90"], "nearest_atoms": ["Si 0.02 -0.04 -0.27", "S 2.01 -0.68 0.57", "Ge -2.10 1.00 0.99", "S 0.70 1.58 -1.65", "Ge -0.69 -1.75 -2.04", "Ge 4.08 0.87 1.02", "S -4.13 -0.66 0.84", "S -2.63 1.65 -1.26", "Ge 2.58 -1.64 -1.60", "Ge -2.53 -3.76 1.17", "S 2.57 3.74 0.78", "S -2.52 -3.03 -1.10", "Ge 0.85 -3.79 0.90", "S -0.89 3.81 0.67", "S 0.95 -3.39 -1.47"], "next_states_found": [{"higher_by_eV": {"HSE06": 0.37}, "net_spin_μB": 0, "structure": "One Ge lies 0.13 Å outwards and 0.94 Å sideways from a site of S, with 1 Si at 2.37 Å and 1 S at 2.41 Å. From it, that site's other neighbours are 1 Ge at 3.00 Å. One Si lies 0.92 Å inwards and 0.45 Å sideways from a site of Ge, with 2 S at 2.16 Å and 1 Ge at 2.37 Å. A site of Ge is empty, and around it S–S is 3.69 Å, against 3.54 Å in the perfect sheet. The sheet bends by 0.3 Å across the cell."}]}, {"charge": -1, "method": "HSE06", "net_spin_μB": 1, "structure": "One Ge lies 0.44 Å inwards and 0.84 Å sideways from a site of S, with 1 Si at 2.39 Å, 1 S at 2.43 Å and 1 Ge at 2.69 Å. One Si lies 1.56 Å inwards and 0.53 Å sideways from a site of Ge, with 2 S at 2.17 and 2.19 Å and 2 Ge at 2.39 and 2.66 Å. A site of Ge is empty, and around it S–S is 4.08 Å, against 3.54 Å in the perfect sheet. The sheet bends by 0.6 Å across the cell.", "largest_moments_μB": ["Ge 0.21", "Si 0.18", "Ge 0.18", "Ge 0.09", "S 0.09"], "Bader_charges_e": ["Ge +0.32", "Si +1.05"], "charge_correction_eV": 0.7, "nearest_atoms": ["Ge -0.80 -0.58 0.14", "Si 1.37 -0.15 -0.77", "S 1.67 1.60 -2.03", "S 3.07 -0.93 0.36", "S -1.72 1.00 -1.47", "Ge 2.95 -1.99 -1.85", "Ge -0.48 -2.20 -1.99", "S -3.91 -1.60 0.78", "S -3.68 3.22 0.78", "Ge 1.41 -4.20 0.95", "Ge -2.07 -4.14 0.94", "S -0.15 3.32 0.57", "Ge -5.53 0.03 1.08", "Ge 5.00 0.55 0.70", "S 1.35 -3.68 -1.38", "S 3.35 3.40 0.59", "Ge -0.35 2.92 -1.79"], "next_states_found": [{"higher_by_eV": {"HSE06": 0.02}, "net_spin_μB": 1, "structure": "One Ge lies 0.29 Å outwards and 1.26 Å sideways from a site of Ge, with 1 S at 2.44 Å and 1 Si at 2.44 Å. From it, that site's other neighbours are 1 S at 3.58 Å. One Si lies 1.17 Å inwards and 1.03 Å sideways from a site of Ge, with 2 S at 2.25 and 2.27 Å and 2 Ge at 2.44 and 2.57 Å. A site of S is empty. The sheet bends by 0.5 Å across the cell."}]}, {"charge": -2, "method": "HSE06", "net_spin_μB": 0, "structure": "One Ge lies 0.27 Å inwards and 0.87 Å sideways from a site of S, with 1 Si at 2.43 Å, 1 S at 2.49 Å and 1 Ge at 2.71 Å. One Si lies 1.67 Å inwards and 0.60 Å sideways from a site of Ge, with 2 S at 2.21 Å and 2 Ge at 2.43 and 2.47 Å. A site of Ge is empty, and around it S–S is 4.07 Å, against 3.54 Å in the perfect sheet. Of the host's atoms, these have drawn apart: Ge–S from 2.41 to 3.26 Å. The sheet bends by 0.8 Å across the cell.", "Bader_charges_e": ["Ge +0.28", "Si +0.89"], "charge_correction_eV": 2.64, "nearest_atoms": ["Ge -0.76 -0.51 0.18", "Si 1.32 -0.21 -1.05", "S 1.62 1.65 -2.19", "S 3.08 -1.00 0.04", "Ge 2.73 -1.86 -2.24", "S -1.74 0.98 -1.55", "Ge -0.52 -2.11 -1.99", "S -3.96 -1.60 0.68", "Ge 1.43 -4.09 0.74", "S -3.70 3.21 0.68", "Ge -2.06 -4.08 0.81", "S -0.16 3.30 0.50", "S 1.29 -3.66 -1.58", "Ge -5.58 0.01 0.95", "Ge 4.95 0.44 0.46", "S 3.34 3.38 0.48", "Ge -0.41 2.92 -1.88"]}], "lowest_neutral_shapes_of_the_search": [{"method": "r²SCAN+rVV10, roughly, in the small cell", "above_the_lowest_eV": 0.0, "net_spin_μB": 0, "structure": "One Ge lies 0.11 Å outwards and 1.17 Å sideways from a site of Ge, with 2 S at 2.41 and 2.59 Å and 1 Si at 2.56 Å. From it, that site's other neighbours are 1 S at 3.54 Å. One Si lies 1.15 Å inwards and 0.93 Å sideways from a site of Ge, with 2 S at 2.23 Å and 2 Ge at 2.56 and 2.58 Å. A site of S is empty. The sheet bends by 0.3 Å across the cell."}, {"method": "r²SCAN+rVV10, roughly, in the small cell", "above_the_lowest_eV": 0.03, "net_spin_μB": 0, "structure": "One Si lies 0.85 Å inwards and 1.22 Å sideways from a site of S, with 2 S at 2.24 and 2.26 Å and 2 Ge at 2.56 and 2.67 Å. A site of Ge is empty, and around it S–S is 3.42 Å, against 3.53 Å in the perfect sheet. The two sites are 2.40 Å apart. The sheet bends by 0.2 Å across the cell."}, {"method": "r²SCAN+rVV10, roughly, in the small cell", "above_the_lowest_eV": 0.37, "net_spin_μB": 0, "structure": "One Ge lies 0.13 Å outwards and 1.00 Å sideways from a site of S, with 1 Si at 2.36 Å and 1 S at 2.42 Å. From it, that site's other neighbours are 1 Ge at 3.00 Å. One Si lies 0.90 Å inwards and 0.41 Å sideways from a site of Ge, with 2 S at 2.16 Å and 1 Ge at 2.36 Å. A site of Ge is empty, and around it S–S is 3.71 Å, against 3.53 Å in the perfect sheet. The sheet bends by 0.2 Å across the cell."}], "run_times": ["r²SCAN+rVV10 single point in our DFT code (48 atoms): 17 s on 4 vCPUs (AMD EPYC).", "r²SCAN+rVV10 rough relaxations of the search, up to eight in turn, in our DFT code, 18 runs (47 atoms): 78 to 1,217 s each on 4 vCPUs (AMD EPYC 9755).", "relaxations with a learned potential, and not DFT (47 atoms): 5 s on one shared H100.", "r²SCAN+rVV10 single point in our DFT code, 7 runs (99 to 100 atoms): 32 to 132 s each on 16 vCPUs (AMD EPYC, AMD EPYC 9755, Intel Xeon).", "r²SCAN+rVV10 relaxation in our DFT code, 11 runs (99 atoms): 117 to 725 s each on 16 vCPUs (AMD EPYC 9755).", "HSE06 single point in our DFT code (100 atoms): 12 s on one H200.", "HSE06 relaxation in our DFT code, 15 runs (99 atoms): 11 to 32 s each on one H100.", "HSE06 search for a lower electronic state in our DFT code, 6 runs (99 atoms): 25 to 31 s each on one H100.", "r²SCAN+rVV10 search for a lower electronic state in our DFT code, 6 runs (99 atoms): 184 to 339 s each on 16 vCPUs (AMD EPYC 9755).", "screened hybrid single point in our DFT code (100 atoms): 23 s on one H200.", "screened hybrid single point with a search for a lower electronic state in our DFT code, 5 runs (99 atoms): 33 to 81 s each on one H100.", "rev-vdW-DF2 single point in our DFT code (100 atoms): 49 s on 16 vCPUs (Intel Xeon).", "rev-vdW-DF2 relaxation with a search for a lower electronic state in our DFT code, 5 runs (99 atoms): 160 to 393 s each on 16 vCPUs (AMD EPYC 9755, Intel Xeon Platinum 8488C).", "r²SCAN+rVV10 spin–orbit single point in our DFT code (100 atoms): 9 s on one H200.", "r²SCAN+rVV10 spin–orbit single point with a search for a lower electronic state in our DFT code, 5 runs (99 atoms): 11 to 25 s each on one H100."]}